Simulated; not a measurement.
{"formula": "Sc5AgAu4", "space_group": "P4/mmm", "property": "Bader charges", "method": {"name": "r²SCAN, with Bader's analysis of the density", "program": "our DFT code", "known_error": "In our tests on over 100 crystals, our DFT code's and VASP's mean charges of an element differed by 0.01 e in the median, and by about 0.3 e at most, in perchlorates, where our DFT code's match a calculation with all the electrons."}, "notes": ["Sites are numbered by element in the order of the structure's list, and are given only where an element's atoms differ by 0.05 e or more.", "A Bader charge is not an oxidation state: in a salt it's usually smaller, and in an alloy it also counts how the atoms share the space.", "Our own script averages the atoms' charges, and gives any maximum of the density on a bond between two like atoms of a non-metal or metalloid to those atoms.", "Electrons between the atoms, as in an electride, count as an atom's unless the density has a maximum there.", "The values leave out spin–orbit coupling."], "structure": {"cell": {"a": 3.391, "c": 16.943}, "sites": [["Sc", "1a", 0, 0, 0], ["Sc", "2g", 0, 0, 0.199], ["Sc", "2g", 0, 0, 0.3973], ["Ag", "1d", 0.5, 0.5, 0.5], ["Au", "2h", 0.5, 0.5, 0.1005], ["Au", "2h", 0.5, 0.5, 0.3]], "relaxed_in": "r²SCAN", "starting_structure": "a calculated one from the Alexandria database"}, "values": {"mean_charges_e": {"Sc": 1.64, "Ag": -1.42, "Au": -1.69}, "charges_of_unlike_sites_e": {"Sc1": 1.66, "Sc2": 1.66, "Sc3": 1.61}, "mean_basin_volumes_Å3": {"Sc": 11.2, "Ag": 26.8, "Au": 28.0}}, "ground_state": {"method": "r²SCAN", "program": "our DFT code", "energy_above_hull_meV_per_atom": 11, "magnetic_order": "none"}, "run_times": {"this_property": ["Our DFT code, r²SCAN single point with Bader charges (10 atoms, 484 k-points): 26 s on 4 vCPUs (AMD EPYC)."]}}